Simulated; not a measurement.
{"formula": "Mg6RhAg3", "space_group": "P2_1/m", "property": "electric field gradients and quadrupole couplings", "method": {"name": "r²SCAN", "program": "dft", "known_error": "In our tests on 74 crystals, 83 quadrupole couplings of various elements lay typically 10% from the measured ones, and within 25% four times in five, though small ones can be far off."}, "notes": ["The gradients are for atoms at rest. Vzz is the tensor's principal value of largest size. A coupling is the size of eQVzz/h, for the isotope's tabulated quadrupole moment Q (Stone, IAEA, INDC(NDS)-0833, 2021). A site's number counts its element's sites in the structure's order."], "caution": "Some of these results are doubtful; see the notes after them.", "structure": {"cell": {"a": 8.066, "b": 4.641, "c": 9.936, "beta": 105.99}, "sites": [["Mg", "2e", 0.0386, 0.25, 0.4036], ["Mg", "2e", 0.2749, 0.25, 0.9969], ["Mg", "2e", 0.3554, 0.25, 0.2973], ["Mg", "2e", 0.4334, 0.25, 0.6103], ["Mg", "2e", 0.6421, 0.25, 0.1773], ["Mg", "2e", 0.8525, 0.25, 0.8149], ["Rh", "2e", 0.5537, 0.25, 0.8884], ["Ag", "2e", 0.1463, 0.25, 0.7076], ["Ag", "2e", 0.7433, 0.25, 0.5114], ["Ag", "2e", 0.9513, 0.25, 0.103]], "relaxed_in": "r²SCAN", "starting_structure": "a calculated one from the Alexandria database"}, "values": {"sites": {"Mg1": {"Vzz_1e21_V_per_m2": 0.34, "asymmetry": 0.29, "Vzz_axis": "along its bonds to Ag and Mg", "isotope": "25Mg", "quadrupole_coupling_size_MHz": 1.61, "highest_NQR_line_MHz": 0.477}, "Mg2": {"Vzz_1e21_V_per_m2": -0.48, "asymmetry": 0.77, "Vzz_axis": "along b", "isotope": "25Mg", "quadrupole_coupling_size_MHz": 2.32, "highest_NQR_line_MHz": 0.638}, "Mg3": {"Vzz_1e21_V_per_m2": 0.73, "asymmetry": 0.11, "Vzz_axis": "at 54° to its shortest bond (to Mg)", "isotope": "25Mg", "quadrupole_coupling_size_MHz": 3.49, "highest_NQR_line_MHz": 1.04}, "Mg4": {"Vzz_1e21_V_per_m2": -1.0, "asymmetry": 0.16, "Vzz_axis": "towards a neighbouring Rh", "isotope": "25Mg", "quadrupole_coupling_size_MHz": 4.81, "highest_NQR_line_MHz": 1.44}, "Mg5": {"Vzz_1e21_V_per_m2": -0.63, "asymmetry": 0.69, "Vzz_axis": "along b", "isotope": "25Mg", "quadrupole_coupling_size_MHz": 3.02, "highest_NQR_line_MHz": 0.842}, "Mg6": {"Vzz_1e21_V_per_m2": -1.07, "asymmetry": 0.1, "Vzz_axis": "along its bonds to Ag and Rh", "isotope": "25Mg", "quadrupole_coupling_size_MHz": 5.14, "highest_NQR_line_MHz": 1.54}, "Rh": {"Vzz_1e21_V_per_m2": -1.06, "asymmetry": 0.45}, "Ag1": {"Vzz_1e21_V_per_m2": -2.76, "asymmetry": 0.27}, "Ag2": {"Vzz_1e21_V_per_m2": 2.42, "asymmetry": 0.01}, "Ag3": {"Vzz_1e21_V_per_m2": -2.3, "asymmetry": 0.16}}}, "ground_state": {"method": "r²SCAN", "program": "dft", "energy_above_hull_meV_per_atom": 26, "magnetic_order": "none"}, "notes_on_the_results": {"notes": ["At Mg1, a coarser mesh of k-points changes the gradient by 13%.", "At Mg2, a coarser mesh of k-points changes the gradient by 6%.", "At Mg3, a coarser mesh of k-points changes the gradient by 6%.", "At Mg5, a coarser mesh of k-points changes the gradient by 5%.", "At Rh, Ag1, Ag2 and Ag3, a coarser mesh of k-points may change the gradient by up to a quarter, or by 0.04 × 10²¹ V/m² where it is small."]}, "run_times": {"this_property": ["r²SCAN single point with electric field gradients, 2 runs (20 atoms): 11 s (240 k-points) and 27 s (540 k-points) on 16 vCPUs (AMD EPYC)."]}}